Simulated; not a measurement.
{"formula": "Sc3Ti", "space_group": "P6_3/mmc", "property": "orbital make-up of the electronic states", "method": {"name": "r²SCAN, with Löwdin's projections of the states", "program": "our DFT code", "known_error": "In our tests on 61 crystals, our DFT code and VASP agreed within 0.05 eV on a centre and 1 point on a share nine times in ten, but another choice of orbitals often changes a share by 10 to 60% of itself, and typically moves a centre by 0.1 eV, or by 0.3 for an early metal's d and 0.7 for a metal's p."}, "notes": ["Our DFT code projects the states on free atoms' orbitals, made orthogonal by Löwdin's method, and our own script averages over energy, so counts and shares are approximate.", "A shell's centre is the mean energy of the middle 80% of its filled states, over all its element's atoms, and its marks are the means around their 10% and 90% points. Its count includes its share of the bonds, so a formally empty shell has one too.", "Energies are from the Fermi level, and states are counted down to −17 eV. A shell may have gaps between its marks, so its centre is a mean and needn't be a level. Weight in a distant band can pull a mark far out, and the centre too.", "Densities of states are of both spins, and are converged to about 5%, except beside narrow peaks and in dips. Those at the Fermi level are averaged over about 0.1 eV, so beside a steep edge they take in its tail.", "The rest of the states lies in shells that aren't named, such as most elements' outer s, or in no orbital, as between the atoms. Most metals' empty p shells aren't projected on, so their neighbours' counts and shares take in part of that weight.", "The d shell of Sc is wide enough to take in part of the neighbours' states, so its weight in the filled states and at the Fermi level can be too high.", "The remaining notes are on the crystal's structure and ground state.", "r²SCAN can give a metal moments that are too large, or that the real one lacks, and can choose the wrong order."], "structure": {"cell": {"a": 6.456, "c": 5.087}, "sites": [["Sc", "6h", 0.8292, 0.6584, 0.25], ["Ti", "2c", "1/3", "2/3", 0.25]], "relaxed_in": "r²SCAN", "starting_structure": "a calculated one from the Open Quantum Materials Database"}, "values": {"filled_shells": {"Sc 3d": {"electrons_per_atom": 1.9, "centre_eV": -0.88, "lower_mark_eV": -2.0, "upper_mark_eV": -0.2}, "Ti 3d": {"electrons_per_atom": 2.9, "centre_eV": -0.82, "lower_mark_eV": -1.8, "upper_mark_eV": -0.2}}, "states_at_the_fermi_level_per_eV_per_atom": 1.19, "mean_states_per_eV_per_atom_in_ranges_from_the_fermi_level": {"−1.5 to 0 eV": 1.36, "−0.3 to 0 eV": 1.34, "0 to 0.3 eV": 1.22, "0 to 1.5 eV": 1.42}, "shares_at_the_fermi_level_percent": {"Sc 3d": 59, "Ti 3d": 25, "the rest": 16}, "states_at_the_fermi_level_per_eV_per_atom_of_its_element": {"Sc 3d": 0.95, "Ti 3d": 1.19}}, "ground_state": {"method": "r²SCAN", "program": "our DFT code", "energy_above_hull_meV_per_atom": 80, "magnetic_order": "antiferromagnetic"}, "notes_on_the_results": {"notes": ["Within 1.5 eV of the Fermi level the density of states, per eV and atom and averaged over about 0.1 eV, is highest (2.42) at +1.05 eV. Within 1.5 eV of the Fermi level it is lowest (0.54) at +0.50 eV."]}, "run_times": {"this_property": ["Our DFT code, r²SCAN single point with density of states (8 atoms, 7×7×7 k-mesh, 1,872-point k-mesh for the density of states, spin-polarised): 42 s on 16 vCPUs (AMD EPYC)."]}}